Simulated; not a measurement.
{"material": "amorphous Si₅₇B₃₃Al₁₀ oxynitride with 16% N", "nominal_atomic_percent": {"Al": 3.77, "B": 12.44, "N": 9.97, "O": 52.34, "Si": 21.49}, "how_its_cells_were_made": "The learned potential PET-MAD-S 1.6 cooled 6 melts of about 100 atoms (starting temperature 4000 to 4400 K) at 110 to 120 K/ps, with its pressure corrected to DFT's, to 45% of their starting temperature, and then to 300 K in a few ps. VASP, in r²SCAN+rVV10 without spin, then relaxed each glass's atoms and volume at 0 K. Springs kept the hot anions from pairing. So fast a quench leaves more disorder than a real glass has, and the composition may really crystallise or unmix.", "cell": "Number 5 of 6. One cell's values scatter about the glass's.", "atoms_in_the_cell": {"Al": 4, "B": 12, "N": 10, "O": 51, "Si": 21}, "structure": {"method": "A learned potential's quench, last relaxed in r²SCAN+rVV10 by our DFT code.", "cubic_cell_side_angstrom": 10.823, "positions_angstrom": {"Al": [[10.61, 3.91, 5.41], [9.54, 0.47, 7.63], [2.9, 6.6, 8.17], [5.56, 8.22, 2.23]], "B": [[9.03, 3.2, 7.66], [1.42, 1.07, 0.23], [6.66, 1.46, 0.92], [3.0, 7.26, 1.78], [8.62, 1.93, 1.01], [7.88, 10.2, 1.3], [9.42, 8.31, 1.93], [5.49, 10.53, 1.9], [8.41, 5.91, 2.21], [2.32, 2.42, 2.02], [7.23, 6.15, 6.44], [10.36, 8.91, 8.81]], "N": [[4.86, 9.85, 2.94], [4.24, 7.65, 1.15], [2.6, 1.45, 1.0], [9.11, 9.46, 1.06], [9.75, 10.22, 9.06], [5.33, 0.94, 1.11], [7.23, 2.6, 0.25], [3.49, 4.79, 7.91], [0.26, 8.6, 10.02], [7.79, 0.76, 1.46]], "O": [[10.2, 8.12, 7.69], [1.1, 1.88, 9.96], [6.46, 5.55, 5.51], [0.99, 2.64, 2.26], [8.51, 6.58, 6.2], [6.59, 9.57, 1.42], [1.45, 8.28, 4.8], [5.97, 4.47, 9.35], [10.48, 2.18, 4.52], [2.69, 6.5, 6.17], [3.91, 5.53, 10.43], [0.45, 10.54, 3.99], [9.29, 3.77, 6.51], [3.93, 7.7, 9.03], [5.51, 4.33, 3.41], [6.13, 6.95, 10.22], [9.92, 2.2, 8.23], [1.9, 7.19, 0.98], [6.25, 10.01, 5.24], [9.7, 8.69, 5.16], [9.22, 2.67, 2.08], [0.69, 10.82, 0.58], [5.65, 10.38, 7.72], [10.56, 8.34, 2.71], [3.98, 0.47, 9.63], [4.21, 8.2, 5.02], [10.56, 6.28, 0.27], [8.55, 7.27, 2.05], [5.96, 1.91, 8.69], [7.96, 3.45, 8.44], [1.21, 4.27, 6.32], [9.53, 1.55, 10.79], [3.66, 10.55, 5.35], [8.56, 5.07, 1.15], [10.81, 0.37, 6.48], [4.12, 2.97, 10.22], [7.95, 5.35, 3.36], [7.77, 8.88, 7.02], [7.98, 0.62, 6.86], [3.48, 4.38, 5.02], [2.9, 6.93, 3.16], [6.64, 6.34, 7.66], [10.5, 4.46, 3.76], [6.01, 7.0, 3.32], [3.86, 1.53, 7.19], [1.48, 6.45, 9.12], [8.41, 5.82, 9.51], [3.3, 3.15, 2.63], [1.99, 1.62, 5.25], [4.55, 2.1, 4.68], [10.2, 3.98, 10.08]], "Si": [[4.19, 4.35, 9.38], [2.72, 4.77, 6.37], [0.54, 0.89, 5.1], [9.44, 5.29, 10.65], [3.52, 1.28, 5.63], [6.84, 2.97, 9.5], [6.86, 5.97, 9.18], [0.12, 8.95, 4.15], [4.23, 3.49, 3.9], [9.08, 8.08, 6.52], [4.03, 1.47, 0.11], [4.84, 0.82, 8.29], [6.93, 10.23, 6.71], [0.96, 7.14, 10.47], [10.42, 2.43, 9.82], [6.45, 5.58, 3.88], [2.82, 7.45, 4.71], [10.29, 9.97, 10.7], [4.5, 7.08, 10.41], [10.44, 3.03, 3.01], [4.79, 9.68, 4.61]]}}, "density": {"method": "The volume that VASP's r²SCAN+rVV10 gave after the learned potential's quench.", "known_error": "It was 4% from the measured density (root mean square) in 45 oxide glasses and dense films.", "g_per_cm3": 2.34}, "thermal_conductivity": {"method": "Calculated by the harmonic theory of Allen and Feldman, in r²SCAN+rVV10 without spin, by our plane-wave PAW DFT code. That relaxed the cell's atoms again at its volume, to 0.003 eV/Å, and found its force constants by perturbation theory, at 500 eV and Γ. They were interpolated to 4×4×4 wavevectors, with the long-ranged forces of the Born charges. A mode's diffusivity sums its couplings to the others by the heat flux, and we gave that sum's delta function a Gaussian's standard deviation of 1.7 meV, which is four spacings of the lower half of the modes. The modes have Bose–Einstein statistics, and the structure is frozen at every temperature. Anharmonicity, the long free paths of sound waves, any electrons' heat and a film's interfaces are left out.", "known_error": "It usually reads low, and it failed its check on films. For about 55 bulk oxide glasses at room temperature, it gave a median 0.8 of the measured value, and 0.65 to 1.1 for eight in ten. About a quarter of those were measured as diffusivities, which we multiplied by our own heat capacities. For 19 oxide and nitride films the median was 0.8 too, but that range was 0.5 to 1.6, and it predicted the changes between one laboratory's films no better than assuming none. In–Zn and In–Ga–Zn oxides read 0.45 to 0.75, and no oxide of Hf or Zr could be checked. Other temperatures are nearly unchecked, and the cold values can be much lower still, as Si₃N₄'s was at 100 K.", "at_300_k_w_per_m_k": 0.96, "along_x_y_and_z_at_300_k_w_per_m_k": [1.04, 0.826, 1.01], "by_temperature_w_per_m_k": {"100 K": 0.435, "150 K": 0.629, "200 K": 0.772, "250 K": 0.878, "300 K": 0.96, "400 K": 1.07, "500 K": 1.15, "600 K": 1.2}}, "dielectric_response": {"method": "Perturbation theory in r²SCAN+rVV10 by our DFT code, on a shifted 2×2×2 mesh, with the ions' part from the harmonic modes at Γ. One soft mode can dominate that part in a cell.", "known_error": "These weren't themselves checked against measurements. In 356 oxide cells both constants were a median 2% above those of a method in VASP, whose static constant erred by about 25% against measured oxides. That one was 1.6 to 1.8 times too high for five of nine films with much La or Zr, and only 0.4 to 0.6 of the four highest measured constants, those of Nb₂O₅, SrTa₂O₆, LaLuO₃ and a bismuth borate.", "electronic_dielectric_constant": 2.47, "static_dielectric_constant": 4.74, "mean_born_charges_e": {"Al": 2.65, "B": 2.17, "N": -1.96, "O": -1.69, "Si": 3.3}}, "run_times": ["r²SCAN+rVV10 relaxation, perturbation theory with a field and Allen–Feldman sums in our DFT code (98 atoms): 425 s on 16 vCPUs (AMD EPYC)."]}